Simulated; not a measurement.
{"formula": "Sn4SbP2", "space_group": "R-3m", "property": "optical response and colour of a metal", "method": {"name": "r²SCAN+rVV10", "program": "dft", "known_error": "In our tests on 21 metals, its reflectance near 633 nm missed the measured one by 4 percentage points in the median, but by 19 to 28 in copper, TiN and AuAl₂, and in an earlier test by 38 in VN."}, "notes": ["The spectrum is that of independent particles, without local fields or spin–orbit coupling. The free electrons' damping isn't calculated, but taken as 0.1 eV. The transitions between bands are smeared by 0.1 eV, and their lifetimes, which would smooth peaks and dips, are left out.", "A reflectance is a flat surface's at normal incidence, and the colour is that of its mirror reflection in daylight. They and ε are means over polarisations. The film is free-standing and has that mean ε, and the sunlight is AM1.5G. The sphere is far smaller than the wavelength, and a value for a range is a mean over photon energy.", "The lowest plasmon is taken as the first energy at which ε₁ rises through zero with an ε₂ under 2, or under 5 if that zero is sharp. The strongest peak of energy loss can lie far higher. Over 8 eV ε₁ often grazes zero, so the plasmon can be many eV wide, and another zero could have counted. Its energy hasn't been tested against measurement."], "values": {"unscreened_plasma_energy_of_free_electrons_eV": 4.8, "least_unscreened_plasma_energy_over_polarisations_eV": 3.53, "polarisation_of_plasmon_and_onset": "across c", "lowest_plasmon_eV": 15.45, "interband_onset_eV": null, "reflectance_percent": {"450 nm": 79, "550 nm": 76, "633 nm": 76, "650 nm": 76}, "permittivity_at_633_nm": {"ε1": -24, "ε2": 39}, "interband_ε2": {"0.5 eV": 55, "0.75 eV": 39, "1 eV": 66, "1.25 eV": 85, "1.5 eV": 88, "2 eV": 38, "3 eV": 11, "5 eV": 5.1}, "plasmonic_quality_−ε1/ε2_at_633_nm": 0.62, "colour_CIELAB": {"L*": 90, "a*": 0, "b*": -2, "C*": 2}, "sunlight_absorbed_by_an_opaque_piece_percent": 25, "daylight_through_a_10_nm_film_percent": 10, "width_of_hyperbolic_range_eV": 0.0, "absorption_of_a_small_sphere_in_water_um2_per_um3": {"400 to 700 nm": 7.0, "700 to 1350 nm": 1.7}, "mean_interband_ε2_from_800_to_2500_nm": 66}, "structure": {"cell": {"a": 4.088, "c": 36.157}, "sites": [["Sn", "6c", 0, 0, 0.1356], ["Sn", "6c", 0, 0, 0.2827], ["Sb", "3a", 0, 0, 0], ["P", "6c", 0, 0, 0.4323]], "relaxed_in": "r²SCAN+rVV10", "starting_structure": "a calculated one from the Open Quantum Materials Database"}, "ground_state": {"method": "r²SCAN+rVV10", "program": "dft", "energy_above_hull_meV_per_atom": 49, "magnetic_order": "none"}, "notes_on_the_results": {"notes": ["The free electrons' plasma energy is 4.80 eV (5.3 across c and 3.5 along c). The plasmon is given for light polarised across c, where the crystal conducts best. That polarisation's ε₁ first rises through zero at 0.76 eV, but with an ε₂ of 46 that is too damped to count as a plasmon. The lowest zero that is sharp, or has little loss, is the plasmon at 15.45 eV.", "Up to 8 eV, the mean ε₂ of the transitions between bands has a local peak of 98 at 1.4 eV. For light polarised across c, the ε₂ of the transitions between bands is already over 1 at 0.3 eV, the lowest energy that is looked at, so no onset is given. A clear window, in which it stays under 1 just above the plasmon, is looked for only where the plasmon lies under 5 eV.", "At 633 nm, depending on the polarisation, it reflects 76% across c and 74% along c, a contrast of 2 points.", "The absorption of a small sphere of it in water has no strong, clear peak between 0.5 and 5 eV, but rises to 104 μm² per μm³ by 5 eV. The sphere's plasmon needs ε₁ near −3.5 and a small ε₂.", "From 0.40 eV to 0.75 eV, ε₁ is negative for one polarisation and positive for another, and that is the widest of several such stretches. But to count as hyperbolic it has to be larger in size than ε₂ in both, and no such range is 0.05 eV wide. Within that stretch it comes nearest at 0.62 eV, where ε is −35 + 56i across c and 28 + 43i along c."]}, "run_times": {"this_property": ["r²SCAN+rVV10 single point with independent-particle optics (7 atoms, 432 k-points, 91 bands, k·p interpolation between the k-points): 81 s on 4 vCPUs (AMD EPYC)."]}}